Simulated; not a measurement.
{"formula": "ScIn(BO3)2", "space_group": "R-3", "property": "point defect", "of": {"defect": "In vacancy"}, "method": {"name": "HSE06 supercell at one k-point, with the atoms held where r²SCAN left them after a search in PBEsol, and corrected for its size", "program": "VASP 6.6.1, with our DFT code for the band gap and the permittivities, and pydefect 0.10.1 for the correction", "known_error": "This sort of defect wasn't checked systematically, but donors' levels deeper than 0.1 eV were 0.3 eV from measured ones on average, and anion vacancies' 0.5 eV; it binds localised holes less deeply than our study in r²SCAN, by up to 2 eV in the widest gaps."}, "notes": ["Charges from +3 to −3 were calculated, in a supercell of 80 atoms whose images lie 9.6 Å apart. There, at one mean-value k-point, away from Γ, VASP relaxed 47 defect structures with PBEsol, and then, with r²SCAN, the best at each charge that the defect held. A relaxation stops, often at its first step in the second functional, once it is predicted to gain under 4 meV more in the first or 8 meV in the second, and that gain is counted. One that runs out of steps may have up to 50 meV left. The size correction (after Kumagai and Oba) uses a static permittivity of 10.4 to 10.9 by axis.", "At a charge of −1 or above, the vacancy's holes can bond the anions around it in many ways. So further starting structures brought those anions together, or moved one towards the empty site. The most promising new structures, if any, were also relaxed in r²SCAN, and count where it finds them clearly lower. A still lower one isn't ruled out.", "Only the nearest neighbours are listed, so longer bonds may be left out.", "The remaining notes are on the crystal's structure and ground state.", "The gap in r²SCAN is typically 20 to 30% too narrow, by our tests."], "caution": "Some of these results are doubtful; see the notes after them.", "values": {"host_band_gap_eV": 5.97, "stable_charges": null, "transition_levels": [{"charges": "+1/0", "above_valence_band_eV": 1.0, "below_conduction_band_eV": 4.98}, {"charges": "0/-2", "above_valence_band_eV": null, "below_conduction_band_eV": null}, {"charges": "-2/-3", "above_valence_band_eV": 1.66, "below_conduction_band_eV": 4.32}]}, "structure": {"cell": {"a": 4.804, "c": 15.387}, "sites": [["Sc", "3a", 0, 0, 0], ["In", "3b", 0, 0, 0.5], ["B", "6c", 0, 0, 0.2503], ["O", "18f", 0.0084, 0.2907, 0.7493]], "relaxed_in": "r²SCAN", "starting_structure": "a calculated one, made by putting other elements into a structure from the Materials Project or the Crystallography Open Database and relaxing it with the learned potential PET-OMat"}, "ground_state": {"method": "r²SCAN", "program": "our DFT code", "energy_above_hull_meV_per_atom": 0, "magnetic_order": "none"}, "notes_on_the_results": {"notes": ["VASP then ran HSE06 on five of the defect's structures and on the perfect cell, with the atoms held. Those are the states that were stable in r²SCAN or might become so, and the hybrid hasn't tested any other charge. The valence-band top is the perfect cell's highest level, moved by r²SCAN's step from its k-point to the true top, and the gap of 6.0 eV is HSE06's by our DFT code.", "At a charge of −1 it was run only without spin, between two states that have spin. So a lower state there may have been missed, and the level that skips it isn't settled.", "As the Fermi level rises through the gap, the defect's charge seems to go from +1 to 0, then −2, then −3. (+1/0) lies 1.00 eV above the valence-band top and 4.98 eV below the conduction-band bottom. (0/−2) isn't settled, and came out 1.30 eV above the valence-band top and 4.68 eV below the conduction-band bottom. It takes more than one electron at once (negative U), and there the charge −1 lies 0.27 eV higher. (−2/−3) lies 1.66 eV above the valence-band top and 4.32 eV below the conduction-band bottom.", "Counting from the valence-band top, the study from r²SCAN's energies, in the same gap, has (+1/−2) unsettled at 0.96 eV; (−2/−3) at 2.23 eV. That study's energy at a charge of −2 isn't plain r²SCAN's, whose self-interaction tends to spread a carrier. The trapped hole's energy is taken from its orbital, as calculated in the same structure without that carrier.", "At a charge of −3, its 6 nearest O (at first 2.18 Å away) move about 0.2 Å outwards. At a charge of −2, with one unpaired electron and 71% of the atoms' spin on one O, its 6 nearest O (at first 2.18 Å away) move about 0.15 Å outwards. At a charge of 0, with one unpaired electron and 71% of the atoms' spin on one O, one O atom nearby moves 2.3 Å, into the empty site, and then has 1 O at 1.36 Å, while one other O atom moves 1.9 Å towards the site. At a charge of +1, one O atom nearby moves 2.3 Å, into the empty site, and then has 2 O at 1.41 to 1.62 Å, while one other O atom moves 1.7 Å towards the site.", "At a charge of +1, HSE06 leaves a force of 1.3 eV/Å, net of any in the perfect cell, on an atom, so that state might gain up to some tenths of an eV by relaxing. With self-interaction taken out, the study in r²SCAN traps a hole 2.23 eV from the valence-band top, at a charge of −2. Methods can differ by half an eV or more on such a carrier, even on one structure.", "The study in r²SCAN has these doubts, which the hybrid hasn't tested. With the Fermi level at the valence-band top, Sc on In's site and a distant vacancy of Sc together cost 1.2 eV less, so there this vacancy may turn into such a pair.", "HSE06 often makes so wide a gap too narrow, by a few tenths of an eV or, in the widest, by over 2 eV, so levels may lie further from one edge or both than is given, and one just inside the true gap may be missed."]}, "run_times": {"this_property": ["Our DFT code, r²SCAN single point (10 atoms, 100 k-points): 7 s on 4 vCPUs (Intel Xeon Platinum 8488C).", "Our DFT code, HSE06 single point with band energies (10 atoms, 4×4×4 k-mesh, bands at 1 k-point): 16 s on 16 vCPUs (AMD EPYC).", "Our DFT code, r²SCAN single point with band energies (10 atoms, 196 k-points, bands at 4 k-points): 6 s on 4 vCPUs (Intel Xeon).", "Our DFT code, r²SCAN DFPT Γ-point phonons, permittivity and Born charges with their ground state (10 atoms, 100 k-points, further k-points of its own for the field's response): 15 s on 16 vCPUs (AMD EPYC).", "pydefect, finite-size charge corrections, 61 runs: 1 to 4 s each on 4 vCPUs, summing to 2.2 min.", "Its runs, timed or not, include those on the perfect crystal, and the semilocal search for the defect's structures."]}}